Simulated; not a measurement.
{"formula": "Co2MnPaO6", "space_group": "P1", "property": "effective masses", "method": {"name": "r²SCAN+U without spin–orbit coupling or phonons, as the bare bands' conductivity masses, averaged over each edge's carriers at 300 K", "program": "The DFT code and BoltzTraP2 26.3.1", "known_error": "We have no test on magnets or on bands as narrow as its electrons', whose masses depend strongly on the functional and the U, and whose real carriers often hop as small polarons."}, "notes": ["A carrier's mass is the harmonic mean over directions.", "The distance to the next band is the least at one k-point, among the states within 0.1 eV of the edge.", "A density-of-states mass is that of one band with both spins which would hold as many carriers.", "The moments are held in their order, which a real crystal may have lost at 300 K. Another order, even of nearly the same energy, can halve or double a heavy mass.", "These masses can depend strongly on the U, and with the same U two codes differed by a quarter in one of our tests. Real carriers in such a crystal may hop as small polarons, which are left out.", "In reality an actinide's 5f bands are much changed by spin–orbit coupling and by correlation, which are left out, so the figures for any edge that is made of them are only a rough guide.", "Coordinates of k are in the reciprocal axes of the conventional cell.", "The remaining notes are on the crystal's structure and ground state.", "Few compounds of Pa have been made, so a missing competing phase is likelier than usual.", "In our tests on oxides, the gap in r²SCAN with a U missed measured ones by 0.5 eV on average, and was about as often too wide as too narrow.", "r²SCAN+U can choose the wrong magnetic order, or give one to a crystal that really has none."], "caution": "Some of these results are doubtful; see the notes after them.", "values": {"electron_mass_mₑ": 5.0, "electron_masses_by_direction_mₑ": {"at 3° from c": 1.9, "at 13° from [1−10]": 24, "at 11° from [11−1]": 49}, "electron_density_of_states_mass_mₑ": 5.3, "effective_density_of_conduction_states_at_300_K_per_cm3": 3.1e+20, "conduction_bottom_at": "zone-boundary point k = (0.5, 0.5, 0)", "distance_to_the_next_conduction_band_of_its_spin_eV": 0.99, "distance_to_the_conduction_bottom_of_the_other_spin_eV": 1.06, "hole_mass_mₑ": 2.0, "hole_masses_by_direction_mₑ": {"at 12° from [01−1]": 1.2, "at 11° from [1−1−1]": 2.3, "at 15° from a": 3.7}, "hole_density_of_states_mass_mₑ": 1.3, "effective_density_of_valence_states_at_300_K_per_cm3": 3.7e+19, "valence_top_at": "zone-boundary point k = (0, 0, 0.5)", "distance_to_the_next_valence_band_of_its_spin_eV": 0.49, "distance_to_the_valence_top_of_the_other_spin_eV": 0.36}, "structure": {"cell": {"a": 5.278, "b": 5.501, "c": 5.543, "alpha": 64, "beta": 63.22, "gamma": 58.37}, "sites": [["Co", "1a", 0, 0, 0], ["Co", "1a", 0.493, 0.477, 0.5108], ["Mn", "1a", 0.2785, 0.2842, 0.1299], ["Pa", "1a", 0.773, 0.7787, 0.6377], ["O", "1a", 0.0807, 0.3682, 0.8625], ["O", "1a", 0.1706, 0.8644, 0.3362], ["O", "1a", 0.3696, 0.6967, 0.8154], ["O", "1a", 0.5462, 0.1899, 0.3355], ["O", "1a", 0.6622, 0.0916, 0.8601], ["O", "1a", 0.8968, 0.5316, 0.3461]], "relaxed_in": "r²SCAN+U (U = 2.3 eV on Co and 1.7 eV on Mn)", "starting_structure": "a calculated one from the Alexandria database"}, "ground_state": {"method": "r²SCAN+U", "program": "dft", "energy_above_hull_meV_per_atom": 80, "magnetic_order": "ferrimagnetic"}, "notes_on_the_results": {"notes": ["The gap of these bands, 1.38 eV, is well under HSE06's, 2.67, but HSE06 can overstate the gaps of such compounds, so either may be the nearer."]}, "run_times": {"this_property": ["r²SCAN+U single point with band energies, 5 runs (10 atoms, 7×7×7 k-mesh, spin-polarised): from 38 s (bands at 240 k-points) to 2.2 min (bands at 226 k-points) on 16 vCPUs, summing to 7.0 min.", "BoltzTraP2, band interpolation and Boltzmann transport (10 atoms, 4 bands, 716 irreducible k-points): 17 s on 4 vCPUs (AMD EPYC).", "Together these used 1.9 vCPU-hours."]}}